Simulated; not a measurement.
{"formula": "NaCrP2Se6", "space_group": "C2", "property": "relaxed structure and formation energy", "method": {"name": "r²SCAN+rVV10", "program": "dft", "known_error": "On layered crystals in our tests, it missed measured formation enthalpies by 0.08 eV per atom and volumes by 1.9% on average. Its competing phases and elements may have used any of our builds. Put on one zero, their energies agreed within 0.13 meV per atom in nine of ten, but about one magnetic run in fifty ended in another state."}, "notes": ["A learned potential took the relaxation's first steps, and DFT finished it. No distortion of lower symmetry was looked for, except any that an order of spins or orbitals brings, so the crystal may be unstable against one.", "The hull is built from a list of measured and predicted phases of these elements, in the same method. Most of those were relaxed by a learned potential and then loosely by DFT, which in a few left the potential's cell as it was.", "In our tests the cohesive energies of 22 transition metals missed by 0.4 eV per atom on average, and a compound carries its elements' errors in proportion.", "A label such as Se1 counts that element's sites, in the structure's order.", "Through its 6 Se, Na shares edges with 3 Cr, and corners with 6 P. Through its 6 Se, Cr shares edges with 3 Na, and corners with 6 P. Through its 3 Se, P shares corners with 3 Na and 3 Cr.", "Without a U, the gap in r²SCAN+rVV10 of a compound with moments on an open d shell can be several times too narrow.", "r²SCAN+rVV10 can choose the wrong magnetic order, or give one to a crystal that really has none."], "caution": "Some of these results are doubtful; see the notes after them.", "structure": {"cell": {"a": 6.388, "b": 11.076, "c": 7.057, "beta": 106.45}, "sites": [["Na", "2a", 0, 0, 0], ["Cr", "2a", 0, 0.6663, 0], ["P", "4c", 0.0509, 0.3336, 0.1622], ["Se", "4c", 0.2085, 0.51, 0.2537], ["Se", "4c", 0.222, 0.6798, 0.7498], ["Se", "4c", 0.248, 0.8099, 0.251]], "relaxed_in": "r²SCAN+rVV10", "before_relaxation": {"source": "a calculated one, made by putting other elements into a structure from the Materials Project or the Crystallography Open Database and relaxing it with the learned potential PET-OMat", "space_group": "C2", "cell": {"a": 6.444, "b": 11.224, "c": 7.958, "beta": 105.45}, "sites": [["Na", "2a", 0, 0, 0], ["Cr", "2a", 0, 0.666, 0], ["P", "4c", 0.0475, 0.3332, 0.1449], ["Se", "4c", 0.1972, 0.5114, 0.2254], ["Se", "4c", 0.2201, 0.6822, 0.7751], ["Se", "4c", 0.2434, 0.8049, 0.2251]]}}, "values": {"formation_energy_eV_per_atom": -0.556, "energy_above_hull_meV_per_atom": 0, "cohesive_energy_eV_per_atom": 3.37, "band_gap_eV": 1.18, "gap_is_direct": false, "least_direct_gap_eV": 1.33, "density_g_per_cm3": 4.24, "volume_Å3_per_atom": 23.94, "magnetic_order": "ferromagnetic", "kind_of_order_is_decided_in_this_method": false, "net_moment_μB_per_formula_unit": 3.0, "dimensions_of_bonding": 2, "is_polar": true, "nearest_neighbours_Å": {"P–P": 2.2, "P–Se": 2.21, "Cr–Se": 2.56, "Na–Se": 2.91}, "neighbours": {"Na": "6 Se (4 at 2.91 and 2 at 2.93 Å) [NaSe₆ octahedron, angles 87 to 94°]", "Cr": "6 Se (2 at 2.56 and 4 at 2.57 Å) [CrSe₆ octahedron, angles 81 to 104°]", "P": "1 P at 2.20 Å and 3 Se at 2.21 Å", "Se1": "1 P at 2.21 Å, 1 Cr at 2.57 Å (P–Se–Cr 107°) and 1 Na at 2.93 Å", "Se2": "1 P at 2.21 Å, 1 Cr at 2.56 Å (P–Se–Cr 107°) and 1 Na at 2.91 Å", "Se3": "1 P at 2.21 Å, 1 Cr at 2.57 Å (P–Se–Cr 107°) and 1 Na at 2.91 Å"}, "shortest_distances_of_other_pairs_Å": {"Na–Cr": 3.69}, "lowest_mixture_of_other_formulas": [{"formula": "CrPSe4", "space_group": "C2/m", "share_of_atoms": 0.6, "formation_energy_eV_per_atom": -0.424, "structure_is_by_analogy": true}, {"formula": "Na4P2Se6", "space_group": "C2/m", "share_of_atoms": 0.3, "formation_energy_eV_per_atom": -0.842, "structure_is_by_analogy": true}, {"formula": "PSe", "space_group": "P2_1/c", "share_of_atoms": 0.1, "formation_energy_eV_per_atom": -0.082, "structure_is_from": "the Materials Project"}], "energy_above_that_mixture_meV_per_atom": -41}, "notes_on_the_results": {"notes": ["Another state ties with parallel spins, which are shown by convention.", "The strongest bonds, judged by their lengths, form layers, and the shortest contact between those is Se–Se at 3.85 Å.", "The formation energy is relative to bcc Na, antiferromagnetic bcc Cr, black P (measured enthalpies usually start from red P or else from white P, which lies higher) and trigonal Se.", "Another structure of this formula, one built by analogy with a form of NaCrP₂S₆, in space group Fdd2, lies 10 meV per atom above the crystal.", "The relaxed crystal is itself among the listed phases, one from our own calculations.", "The magnetic order is undecided, since the lowest states are too close to rank with confidence.", "The gap depends on the order: in r²SCAN+rVV10 and on the same k-points, another state, with opposed spins and no net moment, has a gap that is 0.12 eV wider.", "The band gap is indirect, from a point near k = (0.3, 0.99, −0.12) to a point near k = (0.69, 0, −0.41). Both edges of the gap belong to the majority spin. The least direct gap within one spin lies at a point near k = (0.69, 0, −0.34). Here k is in the reciprocal axes of the conventional cell."]}, "run_times": {"relaxation_and_ground_state": ["r²SCAN+rVV10 single point, 7 runs (10 atoms): from 14 s (36 k-points, light settings) to 22 s (40 k-points, spin-polarised) on 4 vCPUs (AMD EPYC), summing to 1.9 min.", "r²SCAN+rVV10 single point, 13 runs (spin-polarised, light settings): from 6 s (20 atoms, 20 k-points) to 30 s (20 atoms, 80 k-points) on 16 vCPUs, summing to 3.5 min.", "r²SCAN+rVV10 relaxation, 6 runs (spin-polarised): from 18 s (10 atoms, 36 k-points, 5 steps) to 61 s (40 atoms, 48 k-points, 2 steps) on 16 vCPUs, summing to 3.1 min.", "r²SCAN+rVV10 single point with band energies, 4 runs (10 atoms, 192 k-points, spin-polarised): from 25 s (bands at 68 k-points) to 28 s (bands at 111 k-points) on 16 vCPUs (AMD EPYC), summing to 1.8 min.", "Together these used 2.3 vCPU-hours."]}}